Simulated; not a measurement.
{"series": "Guests on Se's site in GeAsSe (Pnna)", "what_changes": "the guest", "about": "These values are gathered from the members' own records, and the series may have further members that aren't given here. A pair of members is compared in the methods that have both. The methods disagree on it if two put it in opposite orders, each by more than any stated margin, and it's otherwise too close to tell if one is within that margin. Signs are counted likewise. A percentage is null where the mean size is within the margin. Agreement between methods doesn't show that they're right.", "quantities": [{"quantity": "the donor level, at which it stops being positive, in eV below the conduction-band bottom", "methods_and_checks": ["Each member is one guest atom in a supercell at one k-point, corrected for the cell's size, and usually by a larger cell in r²SCAN, which in narrow gaps has four. With VASP its structures were searched for in PBEsol and relaxed in r²SCAN, with rVV10 where that is named. The hybrids HSE06 and DD-RSH-CAM, in our DFT code, start mainly from those and from each other's, and r²SCAN's levels are set against HSE06's band edges, so the three aren't independent. Spin–orbit coupling is left out. Where an element has several sites, members may be on different ones. A value that isn't settled is left out, and the members' own records have further doubts. On 104 measured levels r²SCAN was 14% of the gap off on average, which passed our mark. It missed on 3d metals on a site and in Ge. On 105 measured levels HSE06 was 13% of the gap off on average, which passed our mark. It missed on 3d metals on a site, on interstitials and in Ge. On 98 measured levels DD-RSH-CAM was 16% of the gap off on average, which passed our mark. It missed on 3d metals on a site, on interstitials, in Ge, on single acceptors, on interstitial hydrogen and on 3d metals. The tests of the method as it's run here weren't blind: the calculation, and our rules for which values count, were refined after results on those cases had been seen, though nothing was fitted to them. In earlier blind tests against measurement, all three passed our mark on hydrogen and missed it on single donors, and r²SCAN passed it on 3d metals and missed it on single acceptors. A level in the gap is never negative, so the tally of signs says nothing here."], "members": [{"member": "H", "r²SCAN+rVV10": 1.3, "HSE06": 1.2, "DD-RSH-CAM": 1.29}, {"member": "B", "r²SCAN+rVV10": 1.24, "HSE06": 1.1, "DD-RSH-CAM": 1.22}, {"member": "N", "r²SCAN+rVV10": 1.88, "HSE06": 1.74, "DD-RSH-CAM": 1.96}, {"member": "O", "note": "None is counted, though there may be one, in r²SCAN+rVV10. It isn't settled in HSE06 and DD-RSH-CAM."}, {"member": "F", "r²SCAN+rVV10": 1.1, "HSE06": 1.07, "DD-RSH-CAM": 1.18}, {"member": "Si", "note": "It is (+2/0) in each method.", "r²SCAN+rVV10": 1.76, "HSE06": 1.72, "DD-RSH-CAM": 1.83}, {"member": "P", "r²SCAN+rVV10": 1.68, "HSE06": 1.48, "DD-RSH-CAM": 1.6}, {"member": "S", "note": "None is counted, though there may be one, in r²SCAN+rVV10 and HSE06. It isn't settled in DD-RSH-CAM."}, {"member": "Cl", "note": "It is (+1/−1) in DD-RSH-CAM.", "r²SCAN+rVV10": 0.83, "HSE06": 0.75, "DD-RSH-CAM": 0.84}, {"member": "Br", "note": "It is (+1/−1) in each method.", "r²SCAN+rVV10": 0.76, "HSE06": 0.71, "DD-RSH-CAM": 0.8}, {"member": "Sn", "r²SCAN+rVV10": 1.66, "HSE06": 1.7, "DD-RSH-CAM": 1.79}, {"member": "Sb", "r²SCAN+rVV10": 1.7, "HSE06": 1.61, "DD-RSH-CAM": 1.69}, {"member": "Te", "note": "None is counted, though there may be one, in r²SCAN+rVV10 and HSE06. It isn't settled in DD-RSH-CAM."}, {"member": "I", "note": "It is (+1/−1) in each method.", "r²SCAN+rVV10": 0.71, "HSE06": 0.66, "DD-RSH-CAM": 0.76}, {"member": "Bi", "r²SCAN+rVV10": 1.56, "HSE06": 1.48, "DD-RSH-CAM": 1.57}], "agreement": {"margin": 0.05, "all methods": {"on_each_member's_sign": {"agree": 12, "disagree": 0}, "on_each_pair's_order": {"agree": 56, "disagree": 0, "too_close_to_tell": 10}}, "HSE06 against r²SCAN+rVV10": {"on_each_member's_sign": {"agree": 12, "disagree": 0}, "on_each_pair's_order": {"agree": 56, "disagree": 0, "too_close_to_tell": 10}, "mean_difference": -0.08, "mean_absolute_difference_as_percent_of_the_mean_size": 6.4, "mean_absolute_difference_in_changes_between_members_as_percent_of_their_mean_size": 14.5}, "DD-RSH-CAM against r²SCAN+rVV10": {"on_each_member's_sign": {"agree": 12, "disagree": 0}, "on_each_pair's_order": {"agree": 58, "disagree": 0, "too_close_to_tell": 8}, "mean_difference": 0.0292, "mean_absolute_difference_as_percent_of_the_mean_size": 3.6, "mean_absolute_difference_in_changes_between_members_as_percent_of_their_mean_size": 13.6}}}, {"quantity": "the acceptor level, at which it turns negative, in eV above the valence-band top", "methods_and_checks": ["Each member is one guest atom in a supercell at one k-point, corrected for the cell's size, and usually by a larger cell in r²SCAN, which in narrow gaps has four. With VASP its structures were searched for in PBEsol and relaxed in r²SCAN, with rVV10 where that is named. The hybrids HSE06 and DD-RSH-CAM, in our DFT code, start mainly from those and from each other's, and r²SCAN's levels are set against HSE06's band edges, so the three aren't independent. Spin–orbit coupling is left out. Where an element has several sites, members may be on different ones. A value that isn't settled is left out, and the members' own records have further doubts. On 104 measured levels r²SCAN was 14% of the gap off on average, which passed our mark. It missed on 3d metals on a site and in Ge. On 105 measured levels HSE06 was 13% of the gap off on average, which passed our mark. It missed on 3d metals on a site, on interstitials and in Ge. On 98 measured levels DD-RSH-CAM was 16% of the gap off on average, which passed our mark. It missed on 3d metals on a site, on interstitials, in Ge, on single acceptors, on interstitial hydrogen and on 3d metals. The tests of the method as it's run here weren't blind: the calculation, and our rules for which values count, were refined after results on those cases had been seen, though nothing was fitted to them. In earlier blind tests against measurement, all three passed our mark on hydrogen and missed it on single donors, and r²SCAN passed it on 3d metals and missed it on single acceptors. A level in the gap is never negative, so the tally of signs says nothing here."], "members": [{"member": "H", "r²SCAN+rVV10": 1.26, "HSE06": 1.29, "DD-RSH-CAM": 1.38}, {"member": "B", "r²SCAN+rVV10": 1.23, "HSE06": 1.28, "DD-RSH-CAM": 1.34}, {"member": "N", "r²SCAN+rVV10": 0.77, "HSE06": 0.79, "DD-RSH-CAM": 0.98}, {"member": "O", "note": "It is (0/−2) in r²SCAN+rVV10. It isn't settled in HSE06 and DD-RSH-CAM.", "r²SCAN+rVV10": 2.17}, {"member": "F", "r²SCAN+rVV10": 1.21, "HSE06": 1.34, "DD-RSH-CAM": 1.42}, {"member": "Si", "note": "It is (0/−2) in HSE06 and DD-RSH-CAM.", "r²SCAN+rVV10": 1.59, "HSE06": 1.79, "DD-RSH-CAM": 1.84}, {"member": "P", "r²SCAN+rVV10": 1.08, "HSE06": 1.11, "DD-RSH-CAM": 1.18}, {"member": "S", "note": "None is counted, though there may be one, in r²SCAN+rVV10 and HSE06. It isn't settled in DD-RSH-CAM."}, {"member": "Cl", "note": "It is (+1/−1) in DD-RSH-CAM.", "r²SCAN+rVV10": 1.52, "HSE06": 1.54, "DD-RSH-CAM": 1.62}, {"member": "Br", "note": "It is (+1/−1) in each method.", "r²SCAN+rVV10": 1.51, "HSE06": 1.58, "DD-RSH-CAM": 1.66}, {"member": "Sn", "r²SCAN+rVV10": 1.56, "HSE06": 1.71, "DD-RSH-CAM": 1.77}, {"member": "Sb", "r²SCAN+rVV10": 1.35, "HSE06": 1.41, "DD-RSH-CAM": 1.46}, {"member": "Te", "note": "None is counted, though there may be one, in r²SCAN+rVV10 and HSE06. It isn't settled in DD-RSH-CAM."}, {"member": "I", "note": "It is (+1/−1) in each method.", "r²SCAN+rVV10": 1.56, "HSE06": 1.62, "DD-RSH-CAM": 1.7}, {"member": "Bi", "r²SCAN+rVV10": 1.47, "HSE06": 1.53, "DD-RSH-CAM": 1.57}], "agreement": {"margin": 0.05, "all methods": {"on_each_member's_sign": {"agree": 12, "disagree": 0}, "on_each_pair's_order": {"agree": 52, "disagree": 0, "too_close_to_tell": 14}}, "HSE06 against r²SCAN+rVV10": {"on_each_member's_sign": {"agree": 12, "disagree": 0}, "on_each_pair's_order": {"agree": 53, "disagree": 0, "too_close_to_tell": 13}, "mean_difference": 0.0733, "mean_absolute_difference_as_percent_of_the_mean_size": 5.5, "mean_absolute_difference_in_changes_between_members_as_percent_of_their_mean_size": 22.5}, "DD-RSH-CAM against r²SCAN+rVV10": {"on_each_member's_sign": {"agree": 12, "disagree": 0}, "on_each_pair's_order": {"agree": 52, "disagree": 0, "too_close_to_tell": 14}, "mean_difference": 0.151, "mean_absolute_difference_as_percent_of_the_mean_size": 11.2, "mean_absolute_difference_in_changes_between_members_as_percent_of_their_mean_size": 22.4}}}, {"quantity": "formation energy from the elements at 0 K, with the Fermi level in mid-gap, in eV", "methods_and_checks": ["The guest comes from its element at 0 K, and any atom that it replaces returns to its own, so no compound limits their chemical potentials. The Fermi level is in the middle of HSE06's gap, and each method has its own lowest charge there. The elements have r²SCAN's structures and magnetic orders in each method, but for weak moments and moves worth under 0.05 eV, and any change that r²SCAN found in a larger supercell is added in each. Unless it's noted otherwise, the r²SCAN and rev-vdW-DF2 values are VASP's, shifted by our DFT code's difference from it on single points in r²SCAN. The HSE06 value comes from the same code and supercells as its levels, with no dispersion forces. The rev-vdW-DF2 value comes from single points in VASP on r²SCAN's structures and spins, at each charge within 0.5 eV of the lowest in r²SCAN. HSE06's and rev-vdW-DF2's formation energies haven't been checked against measurements."], "members": [{"member": "H", "note": "The charge in mid-gap is 0 in r²SCAN+rVV10, 0 in HSE06, +1 in rev-vdW-DF2.", "r²SCAN+rVV10": 2.03, "HSE06": 1.93, "rev-vdW-DF2": 1.88}, {"member": "B", "note": "The charge in mid-gap is 0 in r²SCAN+rVV10, +1 in HSE06, +1 in rev-vdW-DF2.", "r²SCAN+rVV10": 3.21, "HSE06": 3.05, "rev-vdW-DF2": 2.98}, {"member": "N", "r²SCAN+rVV10": 2.14, "HSE06": 2.36, "rev-vdW-DF2": 2.06}, {"member": "O", "r²SCAN+rVV10": -1.53, "HSE06": -1.49, "rev-vdW-DF2": -1.61}, {"member": "F", "r²SCAN+rVV10": -1.4, "HSE06": -1.4, "rev-vdW-DF2": -1.61}, {"member": "Si", "r²SCAN+rVV10": 2.39, "HSE06": 2.28, "rev-vdW-DF2": 1.97}, {"member": "P", "r²SCAN+rVV10": 1.53, "HSE06": 1.59, "rev-vdW-DF2": 1.36}, {"member": "S", "r²SCAN+rVV10": -0.14, "HSE06": -0.12, "rev-vdW-DF2": -0.16}, {"member": "Cl", "r²SCAN+rVV10": 0.06, "HSE06": 0.25, "rev-vdW-DF2": -0.17}, {"member": "Br", "r²SCAN+rVV10": 0.57, "HSE06": 0.57, "rev-vdW-DF2": 0.36}, {"member": "Sn", "r²SCAN+rVV10": 1.86, "rev-vdW-DF2": 1.42}, {"member": "Sb", "r²SCAN+rVV10": 1.58, "HSE06": 1.65, "rev-vdW-DF2": 1.42}, {"member": "Te", "r²SCAN+rVV10": 0.55, "HSE06": 0.57, "rev-vdW-DF2": 0.48}, {"member": "I", "r²SCAN+rVV10": 1.02, "HSE06": 1.08, "rev-vdW-DF2": 0.8}, {"member": "Bi", "r²SCAN+rVV10": 1.57, "HSE06": 1.66, "rev-vdW-DF2": 1.41}], "agreement": {"margin": 0.1, "all methods": {"on_each_member's_sign": {"agree": 14, "disagree": 1}, "on_each_pair's_order": {"agree": 94, "disagree": 0, "too_close_to_tell": 11}}, "rev-vdW-DF2 against r²SCAN+rVV10": {"on_each_member's_sign": {"agree": 14, "disagree": 0, "too_close_to_tell": 1}, "on_each_pair's_order": {"agree": 94, "disagree": 0, "too_close_to_tell": 11}, "mean_difference": -0.19, "mean_absolute_difference_as_percent_of_the_mean_size": 13.2, "mean_absolute_difference_in_changes_between_members_as_percent_of_their_mean_size": 8.3}, "HSE06 against r²SCAN+rVV10": {"on_each_member's_sign": {"agree": 13, "disagree": 0, "too_close_to_tell": 1}, "on_each_pair's_order": {"agree": 85, "disagree": 0, "too_close_to_tell": 6}, "mean_difference": 0.0286, "mean_absolute_difference_as_percent_of_the_mean_size": 5.8, "mean_absolute_difference_in_changes_between_members_as_percent_of_their_mean_size": 7.4}}}, {"quantity": "its charge with the Fermi level in mid-gap", "methods_and_checks": ["Each member is one guest atom in a supercell at one k-point, corrected for the cell's size, and usually by a larger cell in r²SCAN, which in narrow gaps has four. With VASP its structures were searched for in PBEsol and relaxed in r²SCAN, with rVV10 where that is named. The hybrids HSE06 and DD-RSH-CAM, in our DFT code, start mainly from those and from each other's, and r²SCAN's levels are set against HSE06's band edges, so the three aren't independent. Spin–orbit coupling is left out. Where an element has several sites, members may be on different ones. A value that isn't settled is left out, and the members' own records have further doubts. On 104 measured levels r²SCAN was 14% of the gap off on average, which passed our mark. It missed on 3d metals on a site and in Ge. On 105 measured levels HSE06 was 13% of the gap off on average, which passed our mark. It missed on 3d metals on a site, on interstitials and in Ge. On 98 measured levels DD-RSH-CAM was 16% of the gap off on average, which passed our mark. It missed on 3d metals on a site, on interstitials, in Ge, on single acceptors, on interstitial hydrogen and on 3d metals. The tests of the method as it's run here weren't blind: the calculation, and our rules for which values count, were refined after results on those cases had been seen, though nothing was fitted to them. In earlier blind tests against measurement, all three passed our mark on hydrogen and missed it on single donors, and r²SCAN passed it on 3d metals and missed it on single acceptors. In the tallies, a charge of 0 or two equal charges count as too close to tell."], "members": [{"member": "H", "r²SCAN+rVV10": 0.0, "HSE06": 0.0, "DD-RSH-CAM": 0.0}, {"member": "B", "r²SCAN+rVV10": 0.0, "HSE06": 1.0, "DD-RSH-CAM": 1.0}, {"member": "N", "r²SCAN+rVV10": -1.0, "HSE06": -1.0, "DD-RSH-CAM": -1.0}, {"member": "O", "r²SCAN+rVV10": 0.0, "HSE06": 0.0, "DD-RSH-CAM": 0.0}, {"member": "F", "r²SCAN+rVV10": 1.0, "HSE06": 1.0, "DD-RSH-CAM": 1.0}, {"member": "Si", "r²SCAN+rVV10": 0.0, "HSE06": 0.0, "DD-RSH-CAM": 0.0}, {"member": "P", "r²SCAN+rVV10": -1.0, "HSE06": -1.0, "DD-RSH-CAM": -1.0}, {"member": "S", "r²SCAN+rVV10": 0.0, "HSE06": 0.0, "DD-RSH-CAM": 0.0}, {"member": "Cl", "r²SCAN+rVV10": 1.0, "HSE06": 1.0, "DD-RSH-CAM": 1.0}, {"member": "Br", "r²SCAN+rVV10": 1.0, "HSE06": 1.0, "DD-RSH-CAM": 1.0}, {"member": "Sn", "r²SCAN+rVV10": 0.0}, {"member": "Sb", "r²SCAN+rVV10": 0.0, "HSE06": 0.0, "DD-RSH-CAM": 0.0}, {"member": "Te", "r²SCAN+rVV10": 0.0, "HSE06": 0.0, "DD-RSH-CAM": 0.0}, {"member": "I", "r²SCAN+rVV10": 1.0, "HSE06": 1.0, "DD-RSH-CAM": 1.0}, {"member": "Bi", "r²SCAN+rVV10": 0.0, "HSE06": 0.0, "DD-RSH-CAM": 0.0}], "agreement": {"all methods": {"on_each_member's_sign": {"agree": 6, "disagree": 0, "too_close_to_tell": 8}, "on_each_pair's_order": {"agree": 52, "disagree": 0, "too_close_to_tell": 39}}, "HSE06 against r²SCAN+rVV10": {"on_each_member's_sign": {"agree": 6, "disagree": 0, "too_close_to_tell": 8}, "on_each_pair's_order": {"agree": 52, "disagree": 0, "too_close_to_tell": 39}, "mean_difference": 0.0714, "mean_absolute_difference_as_percent_of_the_mean_size": 16.7, "mean_absolute_difference_in_changes_between_members_as_percent_of_their_mean_size": 20.3}, "DD-RSH-CAM against r²SCAN+rVV10": {"on_each_member's_sign": {"agree": 6, "disagree": 0, "too_close_to_tell": 8}, "on_each_pair's_order": {"agree": 52, "disagree": 0, "too_close_to_tell": 39}, "mean_difference": 0.0714, "mean_absolute_difference_as_percent_of_the_mean_size": 16.7, "mean_absolute_difference_in_changes_between_members_as_percent_of_their_mean_size": 20.3}}}, {"quantity": "the distance from the guest to its nearest atom at that charge, in Å", "methods_and_checks": ["It is VASP's, in the first supercell, after a search in PBEsol, and wasn't checked against measurement. Each functional relaxes from the last one's structure, and stops once it's predicted to gain under 8 meV more (16 in r²SCAN, after its first step), so distances may be a few hundredths of an Å off its own minimum, or still the last one's."], "members": [{"member": "H", "r²SCAN+rVV10": 1.65}, {"member": "B", "r²SCAN+rVV10": 2.04}, {"member": "N", "r²SCAN+rVV10": 1.81}, {"member": "O", "r²SCAN+rVV10": 1.81}, {"member": "F", "r²SCAN+rVV10": 1.93}, {"member": "Si", "r²SCAN+rVV10": 2.36}, {"member": "P", "r²SCAN+rVV10": 2.26}, {"member": "S", "r²SCAN+rVV10": 2.23}, {"member": "Cl", "r²SCAN+rVV10": 2.34}, {"member": "Br", "r²SCAN+rVV10": 2.47}, {"member": "Sn", "r²SCAN+rVV10": 2.72}, {"member": "Sb", "r²SCAN+rVV10": 2.61}, {"member": "Te", "r²SCAN+rVV10": 2.55}, {"member": "I", "r²SCAN+rVV10": 2.63}, {"member": "Bi", "r²SCAN+rVV10": 2.7}]}]}